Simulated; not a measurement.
{"formula": "Y4GeAsTe2", "space_group": "P2/m", "property": "Bader charges", "method": {"name": "r²SCAN+rVV10, with Bader's analysis of the density", "program": "our DFT code", "known_error": "In our tests on over 100 crystals, our DFT code's and VASP's mean charges of an element differed by 0.01 e in the median, and by about 0.3 e at most, in perchlorates, where our DFT code's match a calculation with all the electrons."}, "notes": ["A Bader charge is not an oxidation state: in a salt it's usually smaller, and in an alloy it also counts how the atoms share the space.", "Our own script averages the atoms' charges, and gives any maximum of the density on a bond between two like atoms of a non-metal or metalloid to those atoms.", "Electrons between the atoms, as in an electride, count as an atom's unless the density has a maximum there.", "The values leave out spin–orbit coupling."], "structure": {"cell": {"a": 7.291, "b": 4.211, "c": 7.44, "beta": 108.99}, "sites": [["Y", "2m", 0.2573, 0, 0.7806], ["Y", "2n", 0.2369, 0.5, 0.2197], ["Ge", "1a", 0, 0, 0], ["As", "1e", 0.5, 0.5, 0], ["Te", "1f", 0, 0.5, 0.5], ["Te", "1g", 0.5, 0, 0.5]], "relaxed_in": "r²SCAN+rVV10", "starting_structure": "a calculated one from the Alexandria database"}, "values": {"mean_charges_e": {"Y": 1.74, "Ge": -2.15, "As": -1.95, "Te": -1.43}, "mean_basin_volumes_Å3": {"Y": 16.4, "Ge": 35.3, "As": 34.5, "Te": 40.3}}, "ground_state": {"method": "r²SCAN+rVV10", "program": "our DFT code", "energy_above_hull_meV_per_atom": 0, "magnetic_order": "none"}, "run_times": {"this_property": ["Our DFT code, r²SCAN+rVV10 single point with Bader charges (8 atoms, 384 k-points): 15 s on 16 vCPUs (AMD EPYC)."]}}